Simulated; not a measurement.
{"formula": "LiCuPu2O8", "space_group": "Cmmm", "property": "magnetic ground state among collinear orders", "method": {"name": "r²SCAN+U (U = 1 eV on Pu)", "program": "dft", "known_error": "Our tests don't give its error for the magnetic order of a compound of Np or Pu, and it can choose the wrong order, or give one to a crystal that really has none."}, "notes": ["The moments are spins alone, and a site's is that within a sphere whose radius is about 0.4 of its atom's shortest bond.", "A label such as O1 counts that element's sites, in the structure's order.", "The values with spin–orbit coupling rest on a further run, with no atom moved and the spins started along c. All the others leave it out. A small change in an actinide's spin doesn't show that the coupling matters little.", "The moments on plutonium are the spins alone, without the orbital moment, which opposes the spin and is usually as large or larger. The real moments on plutonium, and their order, may be quite different, or they may vanish."], "caution": "Some of these results are doubtful; see the notes after them.", "structure": {"cell": {"a": 6.39, "b": 6.47, "c": 6.927}, "sites": [["Li", "2a", 0, 0, 0], ["Cu", "2d", 0, 0, 0.5], ["Pu", "4l", 0, 0.5, 0.247], ["O", "4g", 0.3038, 0, 0], ["O", "4h", 0.2929, 0, 0.5], ["O", "8n", 0, 0.2156, 0.2514]], "relaxed_in": "r²SCAN+U (U = 1 eV on Pu)", "starting_structure": "a calculated one from the Alexandria database"}, "values": {"magnetic_order": "antiferromagnetic", "kind_of_order_is_decided_in_this_method": true, "net_moment_μB_per_formula_unit": 0.0, "site_moments_μB": {"Cu": [0.62, -0.62], "Pu": [1.56, -1.56], "O1": [0.15, -0.15], "O2": [0.15, -0.15], "O3": [0.08, -0.08]}, "with_spin_orbit": {"sizes_of_spin_moments_μB": {"Cu": 0.62, "Pu": 1.42, "O": 0.1}}, "without_it_on_the_same_k_points": {"sizes_of_spin_moments_μB": {"Cu": 0.62, "Pu": 1.56, "O": 0.12}}, "list_of_orders": [{"order": "the ground state's order (spins opposed in none of the Pu–Pu pairs at 3.42 Å, none at 3.50 Å, all of the Cu–Pu pairs at 3.65 Å and none at 3.68 Å)", "energy_meV_per_magnetic_atom": -13.0}, {"order": "spins opposed in none of the Pu–Pu pairs at 3.42 Å, none at 3.50 Å, half of the Cu–Pu pairs at 3.65 Å and half at 3.68 Å", "energy_meV_per_magnetic_atom": -4.8}, {"order": "Cu opposed to Pu (spins opposed in none of the Pu–Pu pairs at 3.42 Å, none at 3.50 Å, all of the Cu–Pu pairs at 3.65 Å and all at 3.68 Å)", "energy_meV_per_magnetic_atom": -2.7}, {"order": "parallel spins", "energy_meV_per_magnetic_atom": 0}, {"order": "spins opposed in all of the Pu–Pu pairs at 3.42 Å, none at 3.50 Å, all of the Cu–Pu pairs at 3.65 Å and none at 3.68 Å", "energy_meV_per_magnetic_atom": 15.4}]}, "ground_state": {"method": "r²SCAN+U", "program": "dft", "energy_above_hull_meV_per_atom": 155}, "notes_on_the_results": {"notes": ["By their coarse meshes of k-points, the list's energies can be several meV off.", "Spins are parallel out to 3.51 Å, and opposed in all of the Cu–Pu pairs at 3.64 Å and in none at 3.68 Å. The spins form alternating (100) layers, 3.2 Å apart.", "This is the lowest state found from 14 collinear starts. The list's distances and energies, per Cu or Pu atom, are from rougher runs with fewer k-points, on the structure relaxed from parallel spins. With the two compared states relaxed and with the full k-points, this state lies 14.2 meV per Cu or Pu atom below parallel spins. The list leaves out further states, from +2.3 up.", "The electrons with a U may settle in several states, and this is the lowest that a search found in this cell.", "The crystal comes out as a metal with its U, which suits insulators: a U favours moments, and an order of charges or orbitals that would open a gap can be missed."]}}